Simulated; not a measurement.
{"material": "amorphous SiO₂/largely crystalline HfO₂ with an oxide layer of 50% Dy and 50% Ra, at 3.6×10¹⁴ cations/cm²", "family": "thinner and thicker dipole layers between amorphous silica and largely crystalline hafnia", "design": {"dopant": "Ra", "codopant": "Dy", "share": 50, "cations": 4}, "added_cations_1e14_per_cm2": {"Dy": 1.81, "Ra": 1.81}, "method": "Learned potentials made this structure. NEP89 quenched the two films, and PET-MAD relaxed them, and then, with every mass set to 25 u, melted the middle of the stack at 5000 K, held it at 3200 K for 4.5 ps, cooled it to 1400 K in 9 ps and then to 100 K, and relaxed it. r²SCAN in our DFT code at 500 eV (PAW, Γ point, dipole correction) then relaxed it for up to 12 steps, towards 0.12 eV/Å. Atoms tagged 0 stayed where the potentials put them, and those tagged 2 moved as one body. The undoped stacks' and crystalline oxides' values were calculated beforehand in our DFT code, with the same PAW files. A threshold shift is the vacuum step of a blank, which is the same stack with a layer of HfO₂, less this stack's. The learned potential is poor for open 4f shells, so it melted Y in place of Dy, and only the DFT relaxation tells the two apart. There Dy is trivalent, with its 4f electrons held in the core, so their levels are left out of the gap. The blank's layer has as many cations as this one. What HSE06 adds to the blank is taken from a blank with eight. No cell was tested for whether bonds still join the silica to the hafnia.", "check_against_measurements": "At this dose the method failed its check. With La, Al and Y, mean shifts from the blank were 0.165 V off, where predicting no shift gives 0.166, though the three came out in the measured order. From the stack with no layer, which wasn't the check's zero, they were 0.05 V off. The measured values were interpolated or scaled from other doses, and the other elements and quantities are unchecked at this one. Measured with Dy alone, in other stacks: about −0.25 V from a 1 nm cap, of which an unknown share reached the interface (Van Elshocht et al., Journal of Vacuum Science and Technology B 27, 209, 2009). No measured shift was compared for Ra.", "limits": "There is no silicon channel, gate metal or fixed charge, and the layer was put at the interface by hand. The potentials have no explicit long-range electrostatics. PET-MAD's energies favour large dipoles more than r²SCAN's do, so it probably exaggerates differences between layers. The slab's free faces can set its gap. The melt's height is fixed by an assumed volume for each oxide, which the added thickness mostly repeats.", "note": "This is one small glass. Its step scatters from glass to glass by 0.6 to 1.2 V, depending on the layer, so only the mean of many is a prediction. A state's shares are as our DFT code divides it among the atoms, and another division would give other shares.", "caution": "Some of these results are doubtful; see the notes after them.", "zero_of_the_shifts": "The blank only adds HfO₂ to HfO₂, which should shift nothing, yet its vacuum step lies 0.21 ± 0.05 V from that of the stack with no layer, for an unknown cause. So the zero of these shifts is unsure by about that much, and those from the blank were mostly more negative than the measured ones.", "threshold_shift_of_all_cells_V": {"mean": -0.518, "standard_error": 0.079, "cells": 128, "mean_from_the_stack_with_no_layer": -0.305}, "r2SCAN": {"vacuum_step_hafnia_less_silica_eV": 0.852, "slab_gap_eV": 3.434, "highest_filled_state_shares": {"Si": 0.0, "O": 0.94, "Hf": 0.06, "Dy": 0.0, "Ra": 0.0}, "lowest_empty_state_shares": {"Si": 0.27, "O": 0.71, "Hf": 0.0, "Dy": 0.01, "Ra": 0.0}, "threshold_shift_V": -2.19, "largest_force_left_eV_per_angstrom": 0.581, "dopants": {"Dy": {"effective_coordination_number": 4.01, "oxygen_bond_angstrom": 2.186, "share_of_its_oxygens_on_Si": 0.57, "share_of_its_oxygens_on_Hf": 0.43}, "Ra": {"effective_coordination_number": 7.1, "oxygen_bond_angstrom": 2.837, "share_of_its_oxygens_on_Si": 0.38, "share_of_its_oxygens_on_Hf": 0.85}}, "Si_O_Si_bridges": 39, "oxygens_on_one_Si": 17, "O_O_bonds": 0}, "structure_from_the_learned_potentials": {"cell_angstrom": [10.5, 10.5, 28.0], "elements": "Si O O O O Si Si O O O Si O Si O O Si Si O Si Si O O O O O O O Si O O Si O O O O O O O Si O Si Si O O Si O Si O O O O Si O O O O Si O O O Si O O Si O O Si O O Si Si Si O O O O Hf O O Hf Hf O O O O O Hf O O O O O Hf O O O Hf O O O O O O Hf O O Hf Hf Hf O O O O O Hf O O Hf Hf Hf O O Hf O O Hf O O O O Hf Hf O O Hf O Hf O Hf Hf O Hf Hf O O O Dy O Dy Ra O Ra O", "tags": "111110100100100011010101010011010011110010011010100100100001111001011011112111211211121112121122212211112122121221111112222221212122112222122222111111111", "positions_angstrom": [[10.309, 2.38, 12.077], [7.09, 9.07, 12.246], [9.239, 1.541, 16.349], [5.11, 10.156, 14.072], [1.212, 1.6, 11.697], [1.683, 9.349, 5.91], [9.185, 6.836, 9.573], [3.358, 4.165, 8.505], [4.925, 0.256, 5.667], [8.327, 7.958, 10.341], [9.61, 0.079, 6.094], [5.833, 0.377, 8.134], [2.355, 4.151, 15.524], [0.012, 7.313, 8.786], [5.95, 8.423, 5.338], [5.747, 9.278, 8.404], [7.95, 1.655, 9.941], [5.147, 4.148, 10.699], [7.364, 8.308, 6.182], [5.033, 2.576, 11.059], [2.105, 6.207, 7.753], [9.743, 4.403, 15.68], [8.967, 1.576, 5.916], [0.159, 0.238, 19.185], [4.511, 8.769, 7.458], [5.854, 9.04, 10.004], [7.072, 8.589, 7.765], [4.584, 9.181, 5.864], [8.065, 0.031, 10.051], [1.45, 0.02, 9.723], [1.116, 0.447, 8.215], [3.279, 7.625, 13.495], [8.209, 4.13, 6.606], [3.106, 8.949, 5.186], [1.187, 6.428, 12.286], [3.495, 5.251, 12.319], [6.412, 1.978, 10.429], [4.657, 2.19, 12.526], [8.014, 2.541, 6.838], [8.266, 6.064, 8.506], [0.527, 5.313, 11.338], [0.682, 6.831, 7.381], [0.907, 7.991, 6.303], [9.824, 1.973, 13.577], [7.38, 9.231, 10.695], [1.533, 2.036, 8.2], [10.495, 8.249, 15.936], [8.243, 2.182, 8.41], [1.42, 5.067, 10.008], [2.145, 10.183, 7.222], [6.48, 2.259, 6.43], [2.334, 0.774, 10.876], [10.131, 0.107, 7.651], [10.202, 5.732, 6.725], [0.229, 3.942, 12.088], [7.892, 6.78, 6.013], [8.597, 5.654, 6.957], [3.987, 2.076, 7.24], [8.492, 9.428, 5.774], [9.554, 5.903, 10.866], [2.538, 6.237, 13.209], [3.8, 6.296, 9.916], [9.117, 2.203, 10.944], [5.31, 1.259, 6.871], [0.48, 10.253, 5.216], [3.503, 1.978, 10.035], [3.064, 2.584, 8.438], [3.314, 10.26, 11.532], [5.686, 6.628, 11.723], [2.675, 5.5, 9.073], [4.587, 5.594, 11.194], [7.29, 4.21, 17.995], [6.993, 8.15, 18.589], [3.535, 2.535, 18.373], [1.99, 9.36, 21.0], [5.119, 0.829, 16.549], [8.387, 5.996, 15.559], [3.872, 3.54, 15.566], [8.988, 9.36, 20.998], [5.365, 7.01, 18.753], [0.95, 1.026, 15.275], [3.74, 9.034, 22.812], [9.116, 6.003, 17.504], [7.288, 4.347, 16.364], [9.265, 8.612, 16.983], [1.986, 1.387, 20.798], [0.071, 4.297, 17.52], [0.537, 5.376, 19.136], [3.763, 5.416, 19.209], [5.489, 4.108, 20.998], [8.676, 3.425, 18.352], [8.99, 4.112, 21.002], [4.192, 4.312, 17.608], [9.916, 7.141, 14.894], [3.739, 1.341, 22.753], [0.238, 6.593, 22.763], [3.741, 10.473, 21.282], [8.086, 4.816, 13.787], [7.239, 6.592, 22.758], [1.99, 4.112, 20.997], [3.772, 0.126, 19.164], [0.305, 9.597, 15.065], [1.788, 0.378, 16.924], [5.31, 1.284, 18.49], [0.242, 3.782, 22.812], [7.165, 7.29, 14.576], [5.489, 7.888, 22.388], [0.238, 10.475, 21.283], [8.423, 3.032, 14.884], [7.238, 3.782, 22.814], [7.069, 5.417, 19.086], [0.238, 9.036, 22.811], [8.987, 1.388, 20.802], [1.253, 3.008, 15.662], [4.705, 1.568, 14.569], [2.18, 4.893, 17.02], [0.527, 2.591, 18.395], [9.187, 1.411, 18.483], [8.913, 7.532, 18.747], [8.988, 7.888, 22.389], [8.99, 6.639, 20.804], [3.74, 6.592, 22.76], [5.488, 2.636, 22.388], [5.487, 1.387, 20.802], [0.239, 1.342, 22.755], [2.005, 1.208, 18.695], [7.237, 9.033, 22.813], [1.282, 7.646, 16.745], [5.487, 6.635, 20.805], [0.272, 8.057, 19.22], [8.989, 2.637, 22.388], [1.988, 7.889, 22.392], [6.748, 2.042, 14.577], [5.951, 3.266, 18.204], [0.239, 5.227, 21.289], [5.49, 9.358, 20.996], [3.74, 5.226, 21.287], [7.24, 1.341, 22.759], [1.794, 6.991, 18.704], [7.24, 5.224, 21.286], [1.988, 6.639, 20.807], [1.989, 2.637, 22.384], [7.24, 10.475, 21.285], [3.739, 3.783, 22.812], [2.124, 5.325, 14.46], [3.613, 7.938, 18.484], [7.661, 6.662, 12.65], [2.724, 0.992, 14.469], [4.718, 8.906, 12.399], [7.525, 9.932, 15.346], [5.207, 5.972, 17.088], [3.484, 8.953, 16.008], [7.289, 0.67, 18.821]]}, "structure_after_r2SCAN": {"cell_angstrom": [10.5, 10.5, 28.0], "elements": "Si O O O O Si Si O O O Si O Si O O Si Si O Si Si O O O O O O O Si O O Si O O O O O O O Si O Si Si O O Si O Si O O O O Si O O O O Si O O O Si O O Si O O Si O O Si Si Si O O O O Hf O O Hf Hf O O O O O Hf O O O O O Hf O O O Hf O O O O O O Hf O O Hf Hf Hf O O O O O Hf O O Hf Hf Hf O O Hf O O Hf O O O O Hf Hf O O Hf O Hf O Hf Hf O Hf Hf O O O Dy O Dy Ra O Ra O", "tags": "111110100100100011010101010011010011110010011010100100100001111001011011112111211211121112121122212211112122121221111112222221212122112222122222111111111", "positions_angstrom": [[10.293, 2.385, 12.047], [7.135, 9.088, 12.23], [9.08, 1.617, 16.296], [5.142, 10.2, 14.023], [1.193, 1.588, 11.674], [1.683, 9.349, 5.91], [9.188, 6.836, 9.575], [3.358, 4.165, 8.505], [4.925, 0.256, 5.667], [8.353, 7.986, 10.298], [9.61, 0.079, 6.094], [5.833, 0.377, 8.134], [2.25, 4.11, 15.297], [0.012, 7.313, 8.786], [5.95, 8.423, 5.338], [5.747, 9.278, 8.404], [7.953, 1.665, 9.938], [5.162, 4.167, 10.626], [7.364, 8.308, 6.182], [5.042, 2.608, 11.027], [2.105, 6.207, 7.753], [9.706, 4.414, 15.673], [8.967, 1.576, 5.916], [0.034, 0.378, 19.091], [4.511, 8.769, 7.458], [5.876, 9.052, 9.994], [7.072, 8.589, 7.765], [4.584, 9.181, 5.864], [8.079, 0.046, 10.031], [1.444, 0.006, 9.712], [1.116, 0.447, 8.215], [3.301, 7.682, 13.365], [8.209, 4.13, 6.606], [3.106, 8.949, 5.186], [1.206, 6.441, 12.23], [3.52, 5.274, 12.257], [6.416, 1.994, 10.398], [4.629, 2.22, 12.471], [8.014, 2.541, 6.838], [8.266, 6.064, 8.506], [0.53, 5.31, 11.325], [0.682, 6.831, 7.381], [0.907, 7.991, 6.303], [9.716, 1.921, 13.478], [7.405, 9.246, 10.686], [1.533, 2.036, 8.2], [10.442, 8.259, 15.82], [8.243, 2.182, 8.41], [1.412, 5.057, 9.984], [2.145, 10.183, 7.222], [6.48, 2.259, 6.43], [2.331, 0.766, 10.871], [10.131, 0.107, 7.651], [10.202, 5.732, 6.725], [0.24, 3.937, 12.065], [7.892, 6.78, 6.013], [8.597, 5.654, 6.957], [3.987, 2.076, 7.24], [8.492, 9.428, 5.774], [9.559, 5.896, 10.847], [2.577, 6.286, 13.136], [3.812, 6.314, 9.869], [9.136, 2.247, 10.879], [5.31, 1.259, 6.871], [0.48, 10.253, 5.216], [3.497, 1.981, 9.997], [3.064, 2.584, 8.438], [3.354, 10.265, 11.462], [5.733, 6.644, 11.642], [2.675, 5.5, 9.073], [4.622, 5.616, 11.143], [7.127, 4.292, 17.912], [6.886, 8.243, 18.418], [3.414, 2.65, 18.337], [1.861, 9.515, 20.912], [5.022, 0.908, 16.5], [8.298, 6.004, 15.492], [3.778, 3.516, 15.451], [8.86, 9.515, 20.91], [5.257, 7.086, 18.635], [0.98, 1.013, 15.059], [3.612, 9.189, 22.725], [8.959, 6.106, 17.446], [7.199, 4.396, 16.285], [9.25, 8.675, 16.883], [1.857, 1.542, 20.71], [-0.097, 4.456, 17.54], [0.434, 5.594, 19.059], [3.591, 5.54, 19.086], [5.36, 4.263, 20.91], [8.511, 3.532, 18.323], [8.861, 4.267, 20.914], [3.99, 4.4, 17.495], [9.804, 7.172, 14.785], [3.61, 1.496, 22.665], [0.11, 6.748, 22.675], [3.612, 10.628, 21.194], [8.089, 4.841, 13.723], [7.111, 6.747, 22.67], [1.862, 4.266, 20.909], [3.624, 0.256, 19.08], [0.346, 9.57, 14.937], [1.696, 0.584, 16.796], [5.172, 1.398, 18.433], [0.113, 3.937, 22.724], [7.063, 7.278, 14.526], [5.36, 8.042, 22.3], [0.11, 10.63, 21.195], [8.403, 3.008, 14.838], [7.109, 3.937, 22.726], [6.9, 5.51, 18.988], [0.11, 9.19, 22.724], [8.858, 1.543, 20.714], [1.217, 3.0, 14.933], [4.687, 1.605, 14.548], [1.958, 4.668, 16.833], [0.385, 2.717, 18.298], [9.052, 1.534, 18.414], [8.823, 7.67, 18.658], [8.86, 8.043, 22.301], [8.862, 6.794, 20.716], [3.612, 6.746, 22.672], [5.36, 2.791, 22.3], [5.358, 1.542, 20.714], [0.11, 1.496, 22.667], [1.872, 1.335, 18.604], [7.109, 9.188, 22.725], [1.191, 7.623, 16.675], [5.358, 6.79, 20.717], [0.156, 8.264, 19.155], [8.861, 2.791, 22.3], [1.86, 8.044, 22.304], [6.703, 2.097, 14.504], [5.782, 3.371, 18.088], [0.111, 5.382, 21.201], [5.362, 9.513, 20.908], [3.612, 5.38, 21.199], [7.111, 1.496, 22.671], [1.696, 7.224, 18.677], [7.111, 5.379, 21.199], [1.859, 6.794, 20.72], [1.861, 2.792, 22.296], [7.112, 10.63, 21.197], [3.61, 3.938, 22.724], [2.194, 5.463, 14.44], [3.541, 8.086, 18.42], [7.672, 6.696, 12.643], [2.755, 0.848, 14.338], [4.774, 8.959, 12.402], [7.4, 9.953, 15.468], [5.044, 6.042, 16.968], [3.403, 9.007, 15.898], [7.159, 0.775, 18.772]]}, "notes_on_the_results": {"known_limit": "Where our DFT code holds a lanthanide's 4f shell in the core, it uses pslibrary's PAW files with an added f projector. That projector was set by agreement with VASP, so a repeat in VASP isn't wholly independent. "}, "run_times": ["melt and quench of 2 cells with the learned potential PET-MAD, 64 runs (153 atoms): 2,595 to 5,361 s each on 4 vCPUs (AMD EPYC, Intel Xeon).", "r²SCAN relaxation in our DFT code, 128 runs (153 atoms): 208 to 2,687 s each on 16 vCPUs (AMD EPYC, Intel Xeon).", "HSE06 single point in our DFT code, 4 runs (153 atoms): 413 to 945 s each on 16 vCPUs (AMD EPYC, Intel Xeon)."]}